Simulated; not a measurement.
{"fragment": "MoO2Cl2", "formula": "MoO2Cl2", "covered_by": "Cl*, 6 in the cell, or 5.3 a nm²", "face": "Mo(110)", "about": "Part of a network of reactions for the thermal atomic layer deposition of Mo on itself. The slab was cut from the crystal at rev-vdW-DF2's lattice (a = 3.149 Å), and is 6.7 Å thick, with its lowest 50% of atoms held. In rev-vdW-DF2's tests of this slab with Cl, CO and an adatom, a finer k-mesh than the energies' moved an energy of adsorption by up to 0.03 eV (1.5%), a wider cell (where the site was the same) by 0.02 eV (0.8%), and more held layers by 0.02 eV (0.9%), where the percentages are of those energies' mean size. ", "method": "Plane-wave PAW DFT in our DFT code. rev-vdW-DF2 made the structures and vibrations, from starts that learned potentials proposed, and r²SCAN+rVV10, optB88-vdW and RPBE are single points on those structures. optB88-vdW is close kin to rev-vdW-DF2, so their agreement shows little. RPBE has no dispersion, so it binds large fragments too weakly, to the slab and to each other. A star marks what is adsorbed. Energies are electronic, with no zero-point energy unless they say so. PET-MAD ran with D3 dispersion. The slab is Mo64, with its lowest 32 atoms held, in a cell of 1.12 nm² by 22.5 Å, with a dipole correction. Its k-mesh is 2×2 shifted for structures and 3×3 for energies, which are extrapolated from a Gaussian smearing of 0.2 eV. Each energy had a search for lower electronic states. rev-vdW-DF2's also tested for a magnet, and the other methods have spin only where it found one. In a bond or a structure the slab's atoms are marked (s) and the layer's (l), and z is from the slab's highest atom under the layer alone. Atoms count as bonded within 1.22 times the sum of their covalent radii plus 0.1 Å, and hollows of different stacking aren't told apart. Wavenumbers are with the slab held still, so by the reduced mass the stretch of a bond to one of its atoms is too low, by up to about half where that atom is much the lighter. The layer is held still too, so the stretch of a heavy atom's bond to one of its light atoms can be several times too low. The layer's copies are spectators, and whatever the equation names is added to them. Every structure has that same count, which stay whole on the slab but are arranged anew, and its energy is taken against the layer alone, as its own search arranged it, which needn't be the lowest way. What is added can squeeze the spectators into the rest of a small cell, which can cost more than on a wide face at this coverage. Only a metal atom that is added, bare or in a complex, may bond to spectators, and not if one of its ligands is their like. Any other bond to one counts as another species, and so as another step. Whether such a layer would form, or last at a process's temperature, isn't tested here.", "the_layer_alone_in_rev-vdW-DF2": {"copies_by_their_bonds": {"Cl to 3 Mo": 6}}, "known_errors": ["Against 9 binding energies of H, O and small molecules on Ru, Rh and Ir, derived from measurements, the mean absolute error was 0.33 eV (29% of the mean size) in rev-vdW-DF2, 0.49 (43%) in r²SCAN+rVV10, 0.33 (29%) in optB88-vdW and 0.29 (25%) in RPBE. In rev-vdW-DF2, all of them were too strong. RPBE's error is mostly that of NH₃ and two alkanes, which it binds too weakly or not at all. In rev-vdW-DF2, 7 differences between them of over 0.2 eV (0.61 on average) were 25% off, and 100% had the right sign. So rev-vdW-DF2 missed our pass mark (0.2 eV and 25%, with differences under 50% off and 85% right in sign). Trends between faces are barely tested. No measured case had a halogen, a precursor or a large ligand, or was on Mo or a compound.", "In all 26 whole reactions that were checked against tabulated enthalpies (of metal halides, carbonyls and RuO₄), all four methods put the way from the gaseous precursor to the film too far uphill, by a mean 1.6 to 1.9 eV a molecule (47% to 57% of the mean size). Their spread doesn't show this error, and how it's shared among the steps is unknown.", "That check is of clean faces. Among spectators only two values were checked, water's binding among O on Ru and CO's barrier to burning among O on Rh (with 0.44 of a layer, against the measured 0.5), and the mean absolute error was 0.18 eV (20% of the mean size) in rev-vdW-DF2, 0.33 (37%) in r²SCAN+rVV10, 0.18 (21%) in optB88-vdW and 0.27 (30%) in RPBE. These are too few for a pass.", "A lower arrangement may exist. A fragment that is no step's reactant has seldom had such a start.", "Of 161 random states and tops on covered faces, a search twice as long from another seed found one lower by over 0.1 eV for 29 (18%), by 1.12 eV at most, and only a higher one for 25. It found one for 1 of the 2 that had none.", "In 14 random cases with no spin in the narrower cells, VASP's r²SCAN+rVV10 gave the saddles' heights over their two ends within 0.008 eV of this program's on average (1.0% of their mean size), and 0.04 eV at worst."], "search": "The learned potential PET-MAD relaxed 56 starts, and then 32 changes to the lowest. The starts brought the free molecule down onto the layer or into a hole in it, or took its poses from the clean face, so a lower form may lie behind a barrier. Some were set aside, as it broke up (8 starts); it bonded to a spectator (2 starts). Another learned potential relaxed the lowest again. DFT relaxed 6 of the proposed structures. The given state is from one that was taken from the path of a step.", "reaction": "MoO2Cl2(g) → MoO2Cl2*", "its_energy_eV": {"covered": {"rev-vdW-DF2": -3.63, "r²SCAN+rVV10": -4.14, "optB88-vdW": -3.63, "RPBE": -1.36, "range": "2.78 eV, 87% of their mean size (0.51 eV without RPBE)", "signs": "agree"}, "clean": {"rev-vdW-DF2": -4.99, "r²SCAN+rVV10": -5.57, "optB88-vdW": -4.94, "RPBE": -2.88}}, "rise_from_the_clean_face_eV": {"rev-vdW-DF2": 1.36, "r²SCAN+rVV10": 1.43, "optB88-vdW": 1.32, "RPBE": 1.52, "range": "0.20 eV, 14% of their mean size (0.11 eV without RPBE)", "signs": "agree"}, "entrance": "PET-MAD pressed the molecule through the layer onto the slab and lifted it off in several ways, and DFT relaxed only the highest point of the lowest one or two, with the height of its centre held and springs that keep its bonds from stretching far, which can raise it. A point whose layer then moved by over 0.8 Å is passed over, so the easiest way in may be lower. It lay 3.7 Å from the slab, and at -0.34 eV against the free molecule in rev-vdW-DF2. So no clear barrier over the gas was seen, but the potential may hide one further in.", "in_rev-vdW-DF2": {"bonded": "Mo to 4 Mo; Cl to 1 Mo; O to 3 Mo (×2)", "bonded_on_the_clean_face": "Mo to 4 Mo; Cl to 3 Mo; Cl to 2 Mo; O to 3 Mo; O to 2 Mo", "bonds_to_the_slab_Å": {"Mo1–Mo(s)": [2.53, 2.58, 2.82, 3.04], "Cl2–Mo(s)": [2.59], "O4–Mo(s)": [2.07, 2.14, 2.16], "O5–Mo(s)": [2.06, 2.11, 2.24]}, "own_bonds_Å": {"Mo1–Cl2": 2.44, "Mo1–Cl3": 2.31, "Mo1–O4": 2.1, "Mo1–O5": 2.13}, "bader_charge_e": -2.15, "bader_charges_e": {"Mo1": 1.11, "Cl2": -0.54, "Cl3": -0.53, "O4": -1.1, "O5": -1.08}, "work_function_eV": {"the_layer_alone": 4.61, "with_it": 5.18}, "wavenumbers_cm-1": "52 72 99 136 149 170 201 282 333 347 369 373 446 484 522", "to_the_nearest_spectators_Å": ["O5–Cl(l) 3.04", "O5–Cl(l) 3.09", "O4–Cl(l) 3.15"], "structure_Å": "Mo1 0.00 0.00 1.86; Cl2 -2.29 0.51 2.51; Cl3 0.34 -1.53 3.56; O4 -0.25 1.97 1.18; O5 2.05 0.21 1.31; Mo(s) 1.93 -1.47 0.04; Mo(s) 1.03 1.14 -0.22; Mo(s) -0.73 -1.45 -0.07; Mo(s) -1.84 1.11 0.03; Mo(s) 0.12 3.67 -0.10; Mo(s) 3.64 1.12 0.02; Cl(l) 3.31 -2.50 1.86; Cl(l) 5.08 0.39 1.91; Cl(l) 1.46 4.51 1.88"}, "doubts": ["Some of these results are doubtful; see the notes after them."], "notes_on_the_results": {"doubts": ["In rev-vdW-DF2 1 of 6 starts of MoO2Cl2* didn't stay as they were. The lowest of those became MoO2Cl* + Cl*, 0.06 eV below the given state, which may be short-lived.", "On PET-MAD 9 of 56 starts of MoO2Cl2* broke up, so it may split where it reaches the slab, as most of those starts put it in a ready hole in the layer. Its state is only the lowest that stayed whole.", "On PET-MAD 51 of 64 starts of MoO2Cl2* on the clean face broke up, so it may split as it lands. Its state is only the lowest that stayed whole."]}, "run_times": ["a search for a fragment's layers with the learned potential PET-MAD (80 atoms): 1,005 s on 16 vCPUs (AMD EPYC).", "anneals by molecular dynamics, and relaxations with a learned potential, and not DFT (70 atoms): 75 s on one shared H100.", "relaxations with a learned potential, and not DFT, 2 runs (70 to 75 atoms): 1 to 2 s each on one shared H100.", "rev-vdW-DF2 relaxation of a slab in our DFT code, 11 runs (70 to 75 atoms): 36 to 155 s each on 16 vCPUs (AMD EPYC).", "rev-vdW-DF2 single point on a slab in our DFT code, with a search for lower electronic states, 6 runs (70 to 75 atoms): 20 to 397 s each on 16 vCPUs (AMD EPYC).", "a search for a fragment's poses with the learned potential PET-MAD (69 atoms): 303 s on 16 vCPUs (AMD EPYC).", "a search for a fragment's poses among spectators with the learned potential PET-MAD, 2 runs (75 atoms): 430 to 450 s each on 16 vCPUs (AMD EPYC).", "r²SCAN+rVV10 single point on a slab in our DFT code, with a search for lower electronic states, 4 runs (70 to 75 atoms): 107 to 144 s each on 16 vCPUs (AMD EPYC).", "optB88-vdW single point on a slab in our DFT code, with a search for lower electronic states, 4 runs (70 to 75 atoms): 40 to 62 s each on 16 vCPUs (AMD EPYC).", "RPBE single point on a slab in our DFT code, with a search for lower electronic states, 4 runs (70 to 75 atoms): 29 to 64 s each on 16 vCPUs (AMD EPYC).", "rev-vdW-DF2 force constants of an adsorbate by finite differences in our DFT code (75 atoms): 478 s on 16 vCPUs (AMD EPYC).", "rev-vdW-DF2 relaxation with a molecule's height held in our DFT code, with the learned potential PET-MAD choosing the steps, 2 runs (75 atoms): 110 to 132 s each on 16 vCPUs (AMD EPYC)."]}